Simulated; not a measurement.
{"material": "amorphous SiO₂/largely crystalline HfO₂ with an oxide layer of 75% Lu and 25% Rb", "family": "dipole layers between amorphous silica and largely crystalline hafnia", "design": {"dopant": "Rb", "codopant": "Lu", "share": 75}, "added_cations_1e14_per_cm2": {"Lu": 5.44, "Rb": 1.81}, "method": "Learned potentials made this structure. NEP89 quenched the two films, and PET-MAD relaxed them, and then, with every mass set to 25 u, melted the middle of the stack at 5000 K, held it at 3200 K for 4.5 ps, cooled it to 1400 K in 9 ps and then to 100 K, and relaxed it. r²SCAN at 500 eV (PAW, Γ point, dipole correction) then relaxed it for up to 12 steps, towards 0.12 eV/Å. Atoms tagged 0 stayed where the potentials put them, and those tagged 2 moved as one body. The undoped stacks' and crystalline oxides' values were calculated beforehand in the DFT code, with the same PAW files. A threshold shift is the vacuum step of a blank, which is the same stack with a layer of HfO₂, less this stack's.", "check_against_measurements": "This method missed its check: for six elements, differences between mean shifts were 0.32 V off, where 0.25 was allowed and predicting no change gives 0.44. That supports a large change's direction, and not its size. The other quantities are unchecked. No measured shift was compared for Lu. No measured shift was compared for Rb.", "limits": "There is no silicon channel, gate metal or fixed charge, and the layer was put at the interface by hand. The potentials have no explicit long-range electrostatics. PET-MAD's energies favour large dipoles more than r²SCAN's do, so it probably exaggerates differences between layers. The slab's free faces can set its gap. The melt's height is fixed by an assumed volume for each oxide, which the added thickness mostly repeats.", "note": "This is one small glass. Its step scatters from glass to glass by 0.6 to 1.2 V, depending on the layer, so only the mean of many is a prediction. A state's shares are as the DFT code divides it among the atoms, and another division would give other shares.", "zero_of_the_shifts": "The blank only adds HfO₂ to HfO₂, which should shift nothing, yet its vacuum step lies 0.26 ± 0.05 V from that of the stack with no layer, for an unknown cause. So the zero of these shifts is unsure by about that much, and those from the blank were mostly more negative than the measured ones.", "threshold_shift_of_all_cells_V": {"mean": -0.663, "standard_error": 0.092, "cells": 127, "mean_from_the_stack_with_no_layer": -0.401}, "r2SCAN": {"vacuum_step_hafnia_less_silica_eV": -0.536, "slab_gap_eV": 4.134, "highest_filled_state_shares": {"Si": 0.0, "O": 0.92, "Hf": 0.03, "Lu": 0.05, "Rb": 0.0}, "lowest_empty_state_shares": {"Si": 0.25, "O": 0.66, "Hf": 0.01, "Lu": 0.05, "Rb": 0.03}, "threshold_shift_V": -1.866, "largest_force_left_eV_per_angstrom": 0.17, "dopants": {"Lu": {"effective_coordination_number": 4.95, "oxygen_bond_angstrom": 2.191, "share_of_its_oxygens_on_Si": 0.55, "share_of_its_oxygens_on_Hf": 0.45}, "Rb": {"effective_coordination_number": 6.19, "oxygen_bond_angstrom": 2.892, "share_of_its_oxygens_on_Si": 0.77, "share_of_its_oxygens_on_Hf": 0.31}}, "Si_O_Si_bridges": 41, "oxygens_on_one_Si": 13, "O_O_bonds": 0}, "structure_from_the_learned_potentials": {"cell_angstrom": [10.5, 10.5, 29.0], "elements": "Si O O O O O Si Si Si O O Si O O O O Si O Si O O Si Si O O O Si O O Si O O Si Si O Si O Si O O Si Si Si O O O O O Si O O O O O O O O O Si O O O Si O Si O Si O O O Si O Hf Hf Hf O O O O O O O O O O O O Hf Hf Hf O O Hf Hf Hf O Hf Hf O Hf Hf O O O O O Hf O O O Hf Hf O Hf O O O Hf O Hf O O O O O O O O Hf O O O O O O Hf Hf Hf O Hf O O O O O O Lu O O Lu Lu O Lu O O O Lu O O Rb Lu Rb", "tags": "111000101110100101011000000101000111100011001001010100101011011010010101222211222112211111121122212121211122111121112212211112222212212122211122111111111111111111", "positions_angstrom": [[9.868, 5.407, 11.256], [8.972, 5.31, 9.901], [2.615, 10.048, 14.637], [1.648, 9.165, 5.636], [3.771, 7.743, 5.258], [7.476, 1.032, 5.899], [10.493, 3.18, 13.237], [8.667, 5.42, 8.312], [6.068, 5.707, 14.949], [9.426, 2.53, 14.269], [2.684, 5.378, 16.209], [5.131, 8.196, 6.045], [0.795, 1.888, 12.555], [7.151, 5.95, 8.192], [3.136, 3.356, 7.201], [7.194, 5.823, 13.748], [9.757, 3.975, 6.29], [4.968, 8.629, 12.398], [4.71, 3.02, 7.174], [5.112, 2.453, 11.341], [2.067, 4.392, 9.291], [0.182, 9.459, 6.252], [2.316, 7.725, 5.954], [6.136, 0.165, 7.921], [9.752, 8.157, 5.915], [8.655, 4.036, 7.478], [6.038, 0.501, 6.362], [1.734, 10.017, 12.141], [9.465, 2.635, 5.485], [2.32, 5.596, 10.364], [4.958, 1.707, 6.235], [1.26, 6.576, 5.535], [10.224, 6.617, 6.1], [1.638, 9.271, 13.642], [0.942, 4.226, 13.985], [4.259, 1.95, 10.049], [8.081, 8.282, 14.043], [5.891, 5.716, 7.203], [1.317, 1.88, 8.503], [0.708, 3.971, 7.007], [5.689, 10.005, 9.32], [5.223, 2.486, 12.945], [0.189, 0.71, 8.662], [9.818, 6.382, 7.671], [5.402, 8.414, 9.774], [0.458, 9.828, 7.828], [9.933, 0.17, 5.536], [2.72, 1.808, 10.718], [9.016, 1.282, 6.252], [9.843, 3.925, 11.913], [6.062, 6.858, 6.029], [0.278, 0.544, 10.282], [9.345, 1.273, 7.873], [4.539, 5.926, 8.095], [3.09, 7.0, 9.853], [2.402, 7.455, 7.565], [9.349, 6.442, 12.413], [9.585, 5.311, 5.362], [1.468, 0.964, 11.407], [3.233, 5.187, 11.599], [4.741, 8.423, 7.616], [6.067, 4.151, 15.48], [7.967, 7.058, 13.02], [5.104, 2.772, 8.718], [6.084, 8.65, 11.278], [5.697, 9.625, 5.539], [1.774, 3.389, 8.072], [0.822, 5.995, 10.86], [5.662, 4.224, 6.604], [4.656, 6.085, 14.276], [3.788, 7.325, 8.371], [6.697, 10.108, 10.664], [4.467, 4.618, 23.302], [7.967, 9.871, 23.32], [6.217, 1.954, 22.205], [7.967, 0.839, 21.928], [2.712, 10.001, 19.922], [8.384, 7.885, 17.837], [6.218, 8.576, 23.689], [4.468, 3.365, 21.717], [7.971, 8.62, 21.735], [6.28, 7.76, 19.842], [8.006, 2.477, 17.917], [6.215, 5.766, 23.735], [6.214, 0.52, 23.741], [4.49, 2.461, 18.033], [6.217, 2.293, 20.015], [2.679, 6.05, 18.148], [4.311, 8.739, 19.614], [6.142, 6.272, 18.186], [6.196, 4.895, 19.863], [4.467, 0.838, 21.92], [9.802, 6.193, 18.209], [0.887, 3.561, 19.574], [4.466, 9.872, 23.317], [0.966, 0.839, 21.921], [0.967, 4.62, 23.307], [7.949, 3.763, 19.603], [4.469, 8.618, 21.734], [6.178, 1.229, 18.121], [7.965, 4.618, 23.306], [2.732, 7.439, 20.076], [2.717, 0.522, 23.738], [1.568, 10.027, 17.69], [7.568, 10.47, 18.852], [2.708, 4.722, 19.693], [2.718, 7.208, 22.214], [9.713, 3.326, 23.681], [9.571, 2.263, 20.107], [0.784, 1.989, 18.253], [4.514, 3.711, 19.64], [1.118, 8.825, 19.499], [9.72, 8.578, 23.691], [8.198, 8.745, 19.613], [7.948, 5.244, 18.076], [9.922, 9.956, 19.616], [7.968, 6.094, 21.922], [9.716, 1.957, 22.209], [4.594, 4.972, 17.92], [9.718, 7.209, 22.215], [2.719, 5.767, 23.735], [4.689, 10.342, 18.385], [9.774, 7.42, 20.024], [1.094, 7.403, 18.078], [2.745, 2.241, 20.041], [2.718, 3.327, 23.673], [0.962, 3.366, 21.723], [9.718, 0.522, 23.742], [2.717, 1.955, 22.204], [7.966, 3.366, 21.72], [1.967, 7.644, 13.547], [9.717, 5.767, 23.735], [0.968, 6.091, 21.921], [9.709, 4.761, 19.827], [0.967, 8.617, 21.733], [9.475, 1.016, 18.398], [0.967, 9.873, 23.316], [6.218, 7.209, 22.214], [6.216, 3.324, 23.674], [2.82, 1.022, 18.38], [0.855, 4.856, 17.984], [6.377, 6.667, 16.213], [4.468, 6.091, 21.917], [2.717, 8.579, 23.687], [9.517, 0.145, 16.586], [4.387, 0.382, 9.68], [1.116, 0.488, 15.846], [7.246, 7.603, 11.641], [6.654, 2.077, 13.422], [3.882, 3.522, 16.004], [3.753, 6.907, 12.659], [10.016, 6.621, 16.079], [7.553, 2.598, 15.327], [6.368, 1.144, 16.193], [4.059, 2.853, 13.898], [2.683, 1.786, 16.448], [1.157, 6.009, 14.934], [4.315, 7.49, 18.053], [0.189, 9.418, 14.397], [8.727, 0.242, 12.495], [9.16, 8.565, 15.821], [5.041, 9.193, 15.49]]}, "structure_after_r2SCAN": {"cell_angstrom": [10.5, 10.5, 29.0], "elements": "Si O O O O O Si Si Si O O Si O O O O Si O Si O O Si Si O O O Si O O Si O O Si Si O Si O Si O O Si Si Si O O O O O Si O O O O O O O O O Si O O O Si O Si O Si O O O Si O Hf Hf Hf O O O O O O O O O O O O Hf Hf Hf O O Hf Hf Hf O Hf Hf O Hf Hf O O O O O Hf O O O Hf Hf O Hf O O O Hf O Hf O O O O O O O O Hf O O O O O O Hf Hf Hf O Hf O O O O O O Lu O O Lu Lu O Lu O O O Lu O O Rb Lu Rb", "tags": "111000101110100101011000000101000111100011001001010100101011011010010101222211222112211111121122212121211122111121112212211112222212212122211122111111111111111111", "positions_angstrom": [[10.003, 5.479, 11.185], [9.025, 5.333, 9.892], [2.685, 10.417, 14.448], [1.648, 9.165, 5.636], [3.771, 7.743, 5.258], [7.476, 1.032, 5.899], [10.893, 3.388, 13.093], [8.667, 5.42, 8.312], [6.324, 5.865, 14.739], [10.012, 2.732, 14.276], [2.761, 6.017, 15.777], [5.131, 8.196, 6.045], [1.107, 2.018, 12.48], [7.151, 5.95, 8.192], [3.136, 3.356, 7.201], [7.384, 6.032, 13.51], [9.757, 3.975, 6.29], [5.291, 8.448, 12.374], [4.71, 3.02, 7.174], [5.351, 2.393, 11.233], [2.074, 4.431, 9.248], [0.182, 9.459, 6.252], [2.316, 7.725, 5.954], [6.136, 0.165, 7.921], [9.752, 8.157, 5.915], [8.655, 4.036, 7.478], [6.038, 0.501, 6.362], [2.023, 10.134, 11.917], [9.465, 2.635, 5.485], [2.41, 5.618, 10.312], [4.958, 1.707, 6.235], [1.26, 6.576, 5.535], [10.224, 6.617, 6.1], [1.811, 9.526, 13.463], [1.326, 4.543, 13.671], [4.385, 1.956, 10.015], [8.217, 8.589, 13.657], [5.891, 5.716, 7.203], [1.317, 1.88, 8.503], [0.708, 3.971, 7.007], [5.74, 10.004, 9.33], [5.616, 2.706, 12.779], [0.189, 0.71, 8.662], [9.818, 6.382, 7.671], [5.52, 8.405, 9.733], [0.458, 9.828, 7.828], [9.933, 0.17, 5.536], [2.836, 1.965, 10.563], [9.016, 1.282, 6.252], [10.051, 3.984, 11.818], [6.062, 6.858, 6.029], [0.338, 0.62, 10.283], [9.345, 1.273, 7.873], [4.539, 5.926, 8.095], [3.152, 7.06, 9.858], [2.402, 7.455, 7.565], [9.607, 6.532, 12.384], [9.585, 5.311, 5.362], [1.649, 1.073, 11.276], [3.365, 5.178, 11.493], [4.741, 8.423, 7.616], [6.473, 4.396, 15.408], [8.191, 7.238, 12.807], [5.104, 2.772, 8.718], [6.316, 8.6, 11.174], [5.697, 9.625, 5.539], [1.774, 3.389, 8.072], [0.93, 6.087, 10.763], [5.662, 4.224, 6.604], [4.842, 5.83, 14.077], [3.788, 7.325, 8.371], [6.804, 10.12, 10.616], [4.56, 5.276, 22.833], [8.061, 10.529, 22.851], [6.31, 2.612, 21.736], [8.06, 1.497, 21.458], [2.778, 10.623, 19.406], [8.368, 8.477, 17.413], [6.312, 9.234, 23.22], [4.562, 4.023, 21.248], [8.064, 9.278, 21.265], [6.35, 8.373, 19.428], [8.141, 3.026, 17.47], [6.308, 6.424, 23.265], [6.307, 1.178, 23.272], [4.574, 3.044, 17.536], [6.304, 2.92, 19.542], [2.779, 6.696, 17.69], [4.389, 9.361, 19.15], [6.245, 6.866, 17.793], [6.277, 5.504, 19.412], [4.56, 1.496, 21.451], [9.862, 6.797, 17.811], [0.98, 4.222, 19.119], [4.56, 10.53, 22.848], [1.06, 1.497, 21.451], [1.06, 5.278, 22.838], [8.042, 4.347, 19.14], [4.563, 9.276, 21.264], [6.25, 1.779, 17.688], [8.059, 5.276, 22.836], [2.809, 8.078, 19.595], [2.81, 1.18, 23.269], [1.382, 10.761, 17.298], [7.652, 11.105, 18.5], [2.791, 5.355, 19.219], [2.812, 7.866, 21.745], [9.807, 3.984, 23.211], [9.652, 2.879, 19.644], [0.865, 2.693, 17.805], [4.596, 4.313, 19.154], [1.178, 9.453, 19.026], [9.813, 9.237, 23.221], [8.251, 9.372, 19.183], [8.043, 5.831, 17.67], [9.98, 10.561, 19.242], [8.061, 6.752, 21.453], [9.81, 2.615, 21.74], [4.672, 5.582, 17.473], [9.812, 7.867, 21.746], [2.812, 6.425, 23.266], [4.748, 10.943, 17.917], [9.859, 8.052, 19.561], [1.165, 8.05, 17.579], [2.851, 2.869, 19.557], [2.812, 3.985, 23.203], [1.056, 4.024, 21.254], [9.812, 1.18, 23.272], [2.81, 2.613, 21.734], [8.06, 4.024, 21.251], [2.154, 7.907, 13.413], [9.81, 6.425, 23.266], [1.062, 6.749, 21.452], [9.798, 5.38, 19.4], [1.061, 9.275, 21.264], [9.654, 1.578, 17.987], [1.06, 10.531, 22.847], [6.311, 7.867, 21.744], [6.309, 3.982, 23.205], [2.849, 1.651, 17.894], [0.921, 5.499, 17.512], [6.448, 7.082, 15.782], [4.562, 6.749, 21.447], [2.81, 9.237, 23.218], [9.453, 0.808, 16.094], [4.441, 0.363, 9.716], [1.087, 1.16, 15.299], [7.567, 7.611, 11.33], [7.118, 2.563, 13.155], [4.011, 4.103, 15.561], [3.879, 6.884, 12.603], [9.944, 7.114, 15.698], [7.974, 2.815, 15.185], [6.566, 1.44, 15.811], [4.429, 2.993, 13.714], [2.694, 2.392, 15.97], [1.08, 6.376, 14.639], [4.426, 8.108, 17.592], [0.297, 9.763, 14.047], [8.829, 0.592, 12.236], [9.207, 9.095, 15.444], [5.152, 9.628, 15.141]]}, "run_times": ["melt and quench of 2 cells with the learned potential PET-MAD, 64 runs (162 atoms): 2,003 to 5,338 s each on 4 vCPUs (AMD EPYC, Intel Xeon).", "r²SCAN relaxation, 128 runs (162 atoms): 145 to 901 s each on 16 vCPUs (AMD EPYC, Intel Xeon).", "HSE06 single point, 4 runs (162 atoms): 586 to 920 s each on 16 vCPUs (AMD EPYC, Intel Xeon)."]}